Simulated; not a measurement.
{"formula": "Sr2AuZn4Si3", "space_group": "P-4m2", "property": "plasma frequency and Fermi velocity", "method": {"name": "r²SCAN", "program": "The DFT code and BoltzTraP2 26.3.1", "known_error": "In our tests on 28 metals, its plasma frequencies missed the measured ones by 13% in the median and were mostly too high, most of all in the magnets Fe and FeSn, at 1.7 and 2.6 times the measured."}, "notes": ["BoltzTraP2 interpolated the bands from 693 irreducible k-points. The sums over the Fermi surface are at 300 K, without spin–orbit coupling. The plasma frequency is Drude's, unscreened. All electrons are taken to have one mean free path λ, which isn't calculated. Correlations that make electrons heavier are left out."], "structure": {"cell": {"a": 4.254, "c": 10.682}, "sites": [["Sr", "2g", 0, 0.5, 0.2539], ["Au", "1a", 0, 0, 0], ["Zn", "1c", 0.5, 0.5, 0.5], ["Zn", "1d", 0, 0, 0.5], ["Zn", "2g", 0, 0.5, 0.862], ["Si", "1b", 0.5, 0.5, 0], ["Si", "2g", 0, 0.5, 0.6316]], "relaxed_in": "r²SCAN", "starting_structure": "a calculated one from the Alexandria database"}, "values": {"plasma_frequency_eV": 4.42, "rms_fermi_velocity_1e5_m_per_s": 7.44, "resistivity_times_mean_free_path_1e-16_ohm_m2": 19.9, "lowest_plasma_frequency_eV": 2.65, "highest_plasma_frequency_eV": 5.08, "resistivity_times_mean_free_path_along_best_axis_1e-16_ohm_m2": 15.2, "resistivity_times_mean_free_path_along_worst_axis_1e-16_ohm_m2": 51.0}, "ground_state": {"method": "r²SCAN", "program": "dft", "energy_above_hull_meV_per_atom": 77, "magnetic_order": "none"}, "notes_on_the_results": {"notes": ["The plasma frequency is 5.08 eV in the ab plane and 2.65 along c, with a root mean square of 4.42. On their own k-mesh, these sums have 0.26 states per eV and atom at the Fermi level.", "The resistivity times λ is 15.2 × 10⁻¹⁶ Ω m² in the ab plane and 51.0 along c, with a harmonic mean of 19.9."]}, "run_times": {"this_property": ["r²SCAN single point with band energies (10 atoms, 256 k-points, bands at 50 k-points): 22 s on 4 vCPUs (AMD EPYC).", "r²SCAN single point with band energies, 6 runs (10 atoms, 256 k-points): from 14 s (bands at 252 k-points) to 23 s (bands at 693 k-points) on 16 vCPUs (AMD EPYC), summing to 1.8 min.", "BoltzTraP2, band interpolation and Boltzmann transport, 4 runs (10 atoms): from 9 s (4 bands, 50 irreducible k-points) to 12 s (5 bands, 693 irreducible k-points) on 4 vCPUs (AMD EPYC), summing to 40 s.", "Together these used 33 vCPU-minutes."]}}